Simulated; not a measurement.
{"step": "chain-C6* → 2 CCC*", "abbreviations": {"chain-C6": "a chain of bare carbon atoms, C6"}, "face": "Mo₃Si(110)", "about": "Part of a survey of atoms and small clusters of C, B, Si and P, some with N or O, which a precursor or co-reactant might leave in the thermal atomic layer deposition of Mo3Si on itself. The slab was cut from the crystal at rev-vdW-DF2's lattice (a = 4.891 Å), and is 6.7 Å thick, with its lowest 44% of atoms held and Si outermost. In rev-vdW-DF2 it had the lowest surface energy of 15 endings of 5 low-index faces that aren't polar, each in its smallest cell, at chemical potentials midway between those of the film's equilibria with its two neighbouring solids. In rev-vdW-DF2's tests of this slab with Cl, CO and an adatom, a finer k-mesh than the energies' moved an energy of adsorption by up to 0.008 eV (0.5%), a wider cell (where the site was the same) by 0.005 eV (0.3%), and more held layers by 0.05 eV (3.1%), where the percentages are of those energies' mean size.", "method": "Plane-wave PAW DFT in our DFT code. rev-vdW-DF2 made the structures and vibrations, from starts that learned potentials proposed, and r²SCAN+rVV10, optB88-vdW and RPBE are single points on those structures. optB88-vdW is close kin to rev-vdW-DF2, so their agreement shows little, and RPBE has no dispersion, so it binds large fragments too weakly. A star marks what is adsorbed. Each fragment is alone in its cell on a clean face, where a film that grows is crowded and rough. Energies are electronic, with no zero-point energy unless they say so. The slab is Mo48Si24, with its lowest 32 atoms held, in a cell of 1.35 nm² by 22.5 Å, with a dipole correction. Its k-mesh is 2×2 shifted for structures and 3×3 shifted for energies, which are extrapolated from a Gaussian smearing of 0.2 eV. Each energy had a search for lower electronic states. rev-vdW-DF2's also tested for a magnet, and the other methods have spin only where it found one. Wavenumbers are with the slab held still, so by the reduced mass the stretch of a bond to one of its atoms is too low, by up to about half where that atom is much the lighter. Reactants and products are each at their lowest found, and apart, from runs that aren't among those timed here. Atoms count as bonded within 1.22 times the sum of their covalent radii plus 0.1 Å, and hollows of different stacking aren't told apart.", "search": "The learned potential PET-MAD began 18 scans and 40 guesses with the bonds half made, and refined the lowest, which it also tried at 24 other places. Another learned potential climbed from 32 copies of the lowest tops. DFT tried 3 of the lowest paths, and a lower one may exist. Moves between sites and conformers are taken to be faster than the step. One calculator jumped between all these structures, which is the likely cause of any warning on its trajectory's energy.", "known_errors": ["Against 15 barriers of small molecules on Ru, Rh, Ir and NiAl, derived from measurements (three are those of functionals that match molecular beams, one of them RPBE), the mean absolute error was 0.41 eV (46% of the mean size) in rev-vdW-DF2, 0.50 (55%) in r²SCAN+rVV10, 0.35 (39%) in optB88-vdW and 0.16 (18%) in RPBE. On average rev-vdW-DF2 put the 7 from the gas 0.56 eV (77%) too low, the 5 splittings on the surface 0.29 eV (31%) too low and the 3 recombinations 0.28 eV (22%) too high. In rev-vdW-DF2, 29 differences between them of over 0.2 eV (0.87 on average) were 58% off, and 86% had the right sign. So rev-vdW-DF2 missed our pass mark (0.2 eV and 25%, with differences under 50% off and 85% right in sign). RPBE met it. Trends between faces are barely tested. No measured case had a halogen, a precursor or a large ligand, or was on Mo or a silicide.", "No measured case had B, Si, P, a bare cluster or a C–C scission, and the error in an energy of formation grows with each atom.", "A random 162 steps were searched again on PET-MAD alone, about three times as hard and from another seed. In rev-vdW-DF2 its top was over 0.1 eV lower (about 14% of a typical barrier) in 24, and that much higher in 11. Only 10 of the lower ones were converged saddles that lead to the products, and those were at most 0.5 eV lower.", "As a test of the program alone, VASP made r²SCAN+rVV10 single points on the same structures for 1099 steps of smaller fragments without spin. Its barriers differed from our DFT code's by a mean 0.004 eV (0.6% of their mean size), and by at most 0.03."], "outcome": "The top is a saddle that was converged on DFT's forces, with a negative curvature along its mode. DFT relaxations from its two sides gave the structures before and after it. Those could stop at 0.05 eV/Å, so either may be a shelf and no true minimum.", "top_above_the_reactants_eV": {"r²SCAN+rVV10": 2.36, "optB88-vdW": 2.15, "RPBE": 1.87}, "reaction_energy_eV": {"rev-vdW-DF2": 0.8, "r²SCAN+rVV10": 0.73, "optB88-vdW": 0.59, "RPBE": 0.71, "range": "0.21 eV, 30% of their mean size (0.21 eV without RPBE)", "signs": "agree"}, "rates": {"about": "By transition-state theory, at kT/h over the highest in free energy of the top and the two sides, with no tunnelling, diffusion or count of equivalent paths. Where two fragments meet, a constant is per site, and is to be multiplied by both coverages. The adsorbate's atoms vibrate harmonically on a rigid slab, with imaginary modes and those under 50 cm⁻¹ raised to that, which understates the entropy of what is loosely bound.", "°C": [200, 300, 400], "forward": {"rev-vdW-DF2_zero_point_change_to_the_top_eV": -0.13, "rev-vdW-DF2_prefactor_over_the_top_at_300_°C_per_s": "6.3e+13", "log10_rate_constant_per_s": {"rev-vdW-DF2": [-8.5, -4.5, -1.7], "r²SCAN+rVV10": [-10.1, -5.8, -2.8], "optB88-vdW": [-7.8, -3.9, -1.2], "RPBE": [-4.8, -1.5, 0.9], "range": [5.3, 4.3, 3.7], "range_without_RPBE": [2.3, 1.9, 1.6]}}, "backward": {"rev-vdW-DF2_zero_point_change_to_the_top_eV": -0.12, "rev-vdW-DF2_prefactor_over_the_top_at_300_°C_per_s": "2.4e+13", "log10_rate_constant_per_s": {"rev-vdW-DF2": [-0.4, 2.1, 3.9], "r²SCAN+rVV10": [-2.8, 0.1, 2.2], "optB88-vdW": [-2.0, 0.8, 2.7], "RPBE": [2.3, 4.3, 5.7], "range": [5.1, 4.2, 3.5], "range_without_RPBE": [2.4, 2.0, 1.7]}}}, "in_rev-vdW-DF2": {"apart": {"chain-C6*": "C to 2 Mo and 1 Si (×3); C to 1 Mo and 1 Si (×2); C to 3 Mo", "CCC*": "C to 2 Mo and 1 Si (×2); C to 1 Mo"}, "along_the_path": {"before": {"eV_against_the_top_on_the_structures_mesh": -0.83, "parting_C3–C4_Å": 1.43, "bonded": "C to 2 Mo and 1 Si (×3); C to 1 Mo and 1 Si (×2); C to 1 Mo"}, "top": {"eV_against_the_top_on_the_structures_mesh": 0.0, "parting_C3–C4_Å": 1.85, "bonded": "C to 2 Mo and 1 Si (×4); C to 1 Mo and 1 Si; C to 1 Mo"}, "after": {"eV_against_the_top_on_the_structures_mesh": -1.27, "parting_C3–C4_Å": 2.85, "bonded": "C to 2 Mo and 1 Si (×4); C to 1 Mo and 1 Si (×2)"}}, "at_the_top": {"bonds_to_the_slab_Å": {"C1–Si(s)": [1.97], "C1–Mo(s)": [2.19, 2.3], "C2–Mo(s)": [2.22, 2.52], "C2–Si(s)": [2.3], "C3–Si(s)": [1.91], "C4–Mo(s)": [2.13, 2.44], "C4–Si(s)": [2.23], "C5–Mo(s)": [2.16], "C6–Si(s)": [1.9], "C6–Mo(s)": [2.22, 2.29]}, "own_bonds_Å": {"C1–C2": 1.39, "C2–C3": 1.4, "C3–C4": 1.85, "C4–C5": 1.35, "C5–C6": 1.36}, "bader_charge_e": -3.79, "bader_charges_e": {"C1": -0.85, "C2": -0.48, "C3": -0.69, "C4": -0.49, "C5": -0.34, "C6": -0.94}, "work_function_eV": {"clean": 4.7, "with_it": 4.79}, "d_band_centre_of_the_bonded_atoms_when_clean_eV": -0.28, "largest_move_of_a_slab_atom_Å": 0.36, "wavenumbers_cm-1": "464i 203 232 252 261 321 353 424 426 446 478 494 510 525 893 1086 1389 1485", "structure_Å": "C1 0.00 0.00 1.07; C2 -0.88 1.07 1.17; C3 -1.63 2.25 1.19; C4 -3.44 2.61 1.08; C5 -4.11 3.75 1.39; C6 -5.06 4.65 1.02; Mo(s) 1.09 -1.32 -0.31; Mo(s) 0.37 1.52 -0.62; Si(s) -1.40 -0.80 -0.06; Mo(s) -2.75 1.36 -0.50; Si(s) -1.10 3.65 0.01; Mo(s) -3.57 4.37 -0.61; Si(s) -5.26 1.95 -0.04; Mo(s) -6.67 4.08 -0.51; Si(s) -5.26 6.31 0.12"}}, "run_times": ["a search for a fragment's poses with the learned potential PET-MAD (78 atoms): 517 s on 16 vCPUs (AMD EPYC).", "a search for a step's saddles with the learned potential PET-MAD (78 atoms): 333 s on 16 vCPUs (Intel Xeon).", "rev-vdW-DF2 search for a saddle and its ends in our DFT code, with the learned potential PET-MAD choosing the steps, 2 runs (78 atoms): 275 to 2,776 s each on 16 vCPUs (AMD EPYC).", "rev-vdW-DF2 relaxation of a slab in our DFT code (72 atoms): 31 s on 16 vCPUs (AMD EPYC).", "rev-vdW-DF2 single point on a slab in our DFT code, with a search for lower electronic states, 3 runs (72 to 78 atoms): 19 to 259 s each on 16 vCPUs (AMD EPYC).", "r²SCAN+rVV10 single point on a slab in our DFT code, with a search for lower electronic states, 2 runs (72 to 78 atoms): 95 to 119 s each on 16 vCPUs (AMD EPYC).", "optB88-vdW single point on a slab in our DFT code, with a search for lower electronic states, 2 runs (72 to 78 atoms): 30 to 53 s each on 16 vCPUs (AMD EPYC).", "RPBE single point on a slab in our DFT code, with a search for lower electronic states, 2 runs (72 to 78 atoms): 39 to 45 s each on 16 vCPUs (AMD EPYC).", "searches for saddles and their ends with a learned potential, and not DFT (78 atoms): 9 s on one shared H100.", "rev-vdW-DF2 force constants of an adsorbate by finite differences in our DFT code (78 atoms): 846 s on 16 vCPUs (Intel Xeon)."]}